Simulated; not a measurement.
{"formula": "La2HfO5", "space_group": "C2/c", "property": "relaxed structure and formation energy", "method": {"name": "r²SCAN", "program": "dft", "known_error": "On oxides and halides in our tests, it missed measured formation enthalpies by 0.07 eV per atom and volumes by 1% on average. Its competing phases and elements may have used any of our builds. Put on one zero, their energies agreed within 0.13 meV per atom in nine of ten, but about one magnetic run in fifty ended in another state."}, "notes": ["A learned potential took the relaxation's first steps, and DFT finished it. No distortion of lower symmetry was looked for, except any that an order of spins or orbitals brings, so the crystal may be unstable against one.", "The values with spin–orbit coupling rest on a further run, with no atom moved. All the others leave it out.", "The hull is built from a list of measured and predicted phases of these elements, in the same method. Most of those were relaxed by a learned potential and then loosely by DFT, which in a few left the potential's cell as it was.", "In our tests the cohesive energies of 22 transition metals missed by 0.4 eV per atom on average, and a compound carries its elements' errors in proportion.", "A label such as O1 counts that element's sites, in the structure's order.", "The formation energy is relative to double hcp La, hcp Hf and O₂ molecules.", "The relaxed crystal is itself among the listed phases, one from the Materials Project.", "The gap in r²SCAN is typically 20 to 30% too narrow, by our tests."], "values": {"formation_energy_eV_per_atom": -3.747, "energy_above_hull_meV_per_atom": 49, "cohesive_energy_eV_per_atom": 7.3, "band_gap_eV": 3.8, "gap_is_direct": false, "least_direct_gap_eV": 3.84, "density_g_per_cm3": 7.31, "volume_Å3_per_atom": 15.22, "magnetic_order": "none", "formation_energy_with_spin_orbit_eV_per_atom": -3.746, "band_gap_with_spin_orbit_eV": 3.8, "least_direct_gap_with_spin_orbit_eV": 3.83, "dimensions_of_bonding": 3, "is_polar": false, "nearest_neighbours_Å": {"Hf–O": 2.07, "La–O": 2.34}, "neighbours": {"La": "7 O at 2.34 to 2.69 Å, 1 Hf at 3.61 Å and 4 La (1 at 3.65, 1 at 3.76 and 2 at 3.83 Å) [2 more Hf at 3.79 to 3.84 Å]", "Hf": "6 O (2 at 2.07, 2 at 2.11 and 2 at 2.12 Å) [HfO₆ octahedron, angles 82 to 98°]", "O1": "2 Hf at 2.11 Å (139° apart) and 2 La at 2.69 Å", "O2": "1 Hf at 2.07 Å and 3 La (1 at 2.37, 1 at 2.58 and 1 at 2.62 Å)", "O3": "1 Hf at 2.12 Å and 3 La (1 at 2.34, 1 at 2.36 and 1 at 2.60 Å)"}, "shortest_distances_of_other_pairs_Å": {"Hf–Hf": 3.94}, "lowest_mixture_of_other_formulas": [{"formula": "La2Hf2O7", "space_group": "Fd-3m", "share_of_atoms": 0.688, "formation_energy_eV_per_atom": -3.848, "structure_is_from": "the Materials Project"}, {"formula": "La2O3", "space_group": "P-3m1", "share_of_atoms": 0.312, "formation_energy_eV_per_atom": -3.683, "structure_is_from": "the Materials Project"}], "energy_above_that_mixture_meV_per_atom": 49}, "structure": {"cell": {"a": 11.718, "b": 5.624, "c": 7.889, "beta": 110.5}, "sites": [["La", "8f", 0.1712, 0.4739, 0.3325], ["Hf", "4a", 0, 0, 0], ["O", "4e", 0, 0.1319, 0.25], ["O", "8f", 0.1367, 0.2475, 0.0347], ["O", "8f", 0.1473, 0.2409, 0.6031]], "relaxed_in": "r²SCAN", "before_relaxation": {"source": "a calculated one from the Alexandria database", "space_group": "C2/c", "cell": {"a": 11.771, "b": 5.638, "c": 7.905, "beta": 110.4}, "sites": [["La", "8f", 0.1716, 0.4743, 0.3325], ["Hf", "4a", 0, 0, 0], ["O", "4e", 0, 0.1334, 0.25], ["O", "8f", 0.1363, 0.2481, 0.0338], ["O", "8f", 0.1477, 0.2401, 0.6038]]}}, "notes_on_the_results": {"notes": ["Through its 7 O, La shares edges with 6 La and 3 Hf, and corners with 1 La and 2 Hf. Through its 6 O, Hf shares edges with 6 La, and corners with 4 La and 2 Hf (Hf–O–Hf 139°).", "Another structure of this formula, one from the Materials Project in space group Pnma, lies 22 meV per atom below the crystal. That structure has a formation energy of −3.769 eV per atom and 15.6 Å³ per atom, and is listed with 32 atoms in its primitive cell. On its own mesh of k-points, that structure's gap is 4.4 eV in r²SCAN.", "No moments survive from a start with parallel spins.", "The band gap is indirect, from a point near k = (0.26, 0, 0.33) to Γ. The least direct gap lies at Γ. Here k is in the reciprocal axes of the conventional cell."]}, "run_times": {"relaxation_and_ground_state": ["The learned potential PET-MAD, first guess at the structure, which DFT may not use (16 atoms): 13 s on 4 vCPUs (AMD EPYC).", "r²SCAN single point, 2 runs (16 atoms): 10 s (30 k-points) and 20 s (45 k-points, spin-polarised) on 4 vCPUs (AMD EPYC).", "r²SCAN single point (16 atoms, 200 k-points): 9 s on 16 vCPUs (AMD EPYC).", "r²SCAN relaxation (16 atoms, 45 k-points, 5 steps): 10 s on 16 vCPUs (AMD EPYC).", "r²SCAN single point with band energies (16 atoms, 45 k-points, bands at 93 k-points): 13 s on 16 vCPUs (AMD EPYC).", "r²SCAN single point with band energies, 2 runs (16 atoms, 45 k-points): 14 s (bands at 20 k-points) and 15 s (bands at 22 k-points) on 4 vCPUs (AMD EPYC).", "r²SCAN+SOC single point with band energies (16 atoms, 30 k-points, bands at 13 k-points): 19 s on 16 vCPUs (AMD EPYC).", "Together these used 18 vCPU-minutes."]}}